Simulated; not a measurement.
{"formula": "Y3PdGe3", "space_group": "C2/m", "property": "electric field gradients and quadrupole couplings", "method": {"name": "r²SCAN", "program": "our DFT code", "known_error": "In our tests on 74 crystals, 83 quadrupole couplings of various elements lay typically 10% from the measured ones, and within 25% four times in five, though small ones can be far off."}, "notes": ["The gradients are for atoms at rest. Vzz is the tensor's principal value of largest size. A coupling is the size of eQVzz/h, for the isotope's tabulated quadrupole moment Q (Stone, IAEA, INDC(NDS)-0833, 2021). A site's number counts its element's sites in the structure's order.", "The gradient at Pd is what is left of large parts that cancel. In our repeats of gradients over 0.3 × 10²¹ V/m² that passed our other checks, our DFT code's and VASP's sizes differed by over a quarter at 3 of 36 sites of Pd and 12 of 55 of Pt."], "caution": "Some of these results are doubtful; see the notes after them.", "values": {"sites": {"Y1": {"Vzz_1e21_V_per_m2": 2.01, "asymmetry": 0.48}, "Y2": {"Vzz_1e21_V_per_m2": -2.07, "asymmetry": 0.13}, "Y3": {"Vzz_1e21_V_per_m2": -2.34, "asymmetry": 0.4}, "Pd": {"Vzz_1e21_V_per_m2": 5.59, "asymmetry": 0.08, "isotope": "105Pd", "quadrupole_coupling_size_MHz": 89.2, "highest_NQR_line_MHz": 26.7}, "Ge1": {"Vzz_1e21_V_per_m2": 8.3, "asymmetry": 0.45, "Vzz_axis": "at 62° to its shortest bond (to Pd)", "isotope": "73Ge", "quadrupole_coupling_size_MHz": 39.3, "highest_NQR_line_MHz": 6.45}, "Ge2": {"Vzz_1e21_V_per_m2": -9.1, "asymmetry": 0.24, "Vzz_axis": "along b", "isotope": "73Ge", "quadrupole_coupling_size_MHz": 43.1, "highest_NQR_line_MHz": 7.16}, "Ge3": {"Vzz_1e21_V_per_m2": 9.52, "asymmetry": 0.54, "Vzz_axis": "towards a neighbouring Ge", "isotope": "73Ge", "quadrupole_coupling_size_MHz": 45.1, "highest_NQR_line_MHz": 7.34}}}, "structure": {"cell": {"a": 10.676, "b": 4.287, "c": 13.925, "beta": 109.93}, "sites": [["Y", "4i", 0.0309, 0, 0.3795], ["Y", "4i", 0.1003, 0, 0.9227], ["Y", "4i", 0.2417, 0, 0.2274], ["Pd", "4i", 0.2561, 0, 0.6008], ["Ge", "4i", 0.3736, 0, 0.4527], ["Ge", "4i", 0.3758, 0, 0.9232], ["Ge", "4i", 0.4676, 0, 0.768]], "relaxed_in": "r²SCAN", "starting_structure": "a calculated one from the Alexandria database"}, "ground_state": {"method": "r²SCAN", "program": "our DFT code", "energy_above_hull_meV_per_atom": 2, "magnetic_order": "none"}, "notes_on_the_results": {"notes": ["By Löwdin's projections, Ge1's p orbital along the axis of Vzz holds 0.91 electrons, and the two across it 1.11 each on average; Ge2's p orbital along the axis of Vzz holds 1.16 electrons, and the two across it 0.97 each on average; Ge3's p orbital along the axis of Vzz holds 0.90 electrons, and the two across it 1.14 each on average. These counts move charge from anions to cations, so they compare only between sites with like neighbours, and to about 0.03 electron. In our tests such counts followed large changes of a gradient, but not always those of about 10%.", "At Y1, Y2, Y3 and Pd, a coarser mesh of k-points may change the gradient by up to a quarter, or by 0.04 × 10²¹ V/m² where it is small."]}, "run_times": {"this_property": ["Our DFT code, r²SCAN single point with electric field gradients, 2 runs (14 atoms): 17 s (288 k-points) and 27 s (735 k-points) on 16 vCPUs (AMD EPYC).", "Our DFT code, r²SCAN single point (14 atoms, 288 k-points): 24 s on 16 vCPUs (AMD EPYC).", "Together these used 18 vCPU-minutes."]}}